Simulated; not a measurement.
{"formula": "Cs4Zr3Se14", "space_group": "C2/c", "property": "band gap", "method": {"name": "HSE06, without phonons or spin–orbit coupling, but for the values that name the coupling", "program": "dft", "known_error": "In our tests on 150 semiconductors to which it gave 1 to 4 eV, HSE06 missed the measured gap by 0.3 eV on average, and was up to about 1 eV too narrow in ionic ones."}, "notes": ["HSE06's band edges were sought on its k-mesh, at points where the ground state's bands lie at or near their edges, and where its own levels pointed to a narrower gap. So a place that symmetry doesn't fix is usually taken from those bands, and is only rough.", "Coordinates of k are in the reciprocal axes of the conventional cell."], "structure": {"cell": {"a": 22.662, "b": 8.846, "c": 14.317, "beta": 110.75}, "sites": [["Cs", "8f", 0.0613, 0.2506, 0.1526], ["Cs", "8f", 0.2043, 0.3223, 0.61], ["Zr", "4e", 0, 0.744, 0.25], ["Zr", "8f", 0.1674, 0.2517, 0.9155], ["Se", "8f", 0.0414, 0.3353, 0.6007], ["Se", "8f", 0.0637, 0.9126, 0.4222], ["Se", "8f", 0.0807, 0.4821, 0.8704], ["Se", "8f", 0.1015, 0.1439, 0.7159], ["Se", "8f", 0.1464, 0.0537, 0.3951], ["Se", "8f", 0.1749, 0.483, 0.3352], ["Se", "8f", 0.2185, 0.2807, 0.1058]], "relaxed_in": "r²SCAN+rVV10", "starting_structure": "a measured one from the Crystallography Open Database"}, "values": {"band_gap_eV": 2.29, "gap_type": "indirect, but nearly direct", "valence_top_at": "Γ", "conduction_bottom_at": "near k = (0.17, 0.3, −0.17)", "least_direct_gap_eV": 2.3, "least_direct_gap_at": "Γ", "band_gap_with_spin_orbit_eV": 2.28}, "ground_state": {"method": "r²SCAN+rVV10", "program": "dft", "energy_above_hull_meV_per_atom": 0, "band_gap_eV": 1.74, "magnetic_order": "none"}, "notes_on_the_results": {"notes": ["At their nearest, the two edges' k-points lie 0.23 Å⁻¹ apart.", "The gap with spin–orbit coupling is HSE06's, less the 0.01 eV that the coupling takes from the gap in r²SCAN on this structure."]}, "run_times": {"this_property": ["HSE06 single point with band energies (42 atoms, 4 k-points, bands at 4 k-points): 58 s on 32 vCPUs (Intel Xeon).", "r²SCAN single point, 2 runs (42 atoms): 11 s (9 k-points) and 33 s (36 k-points) on 16 vCPUs (Intel Xeon).", "r²SCAN single point with band energies, 2 runs (42 atoms, 9 k-points): 29 s (bands at 13 k-points) and 73 s (bands at 50 k-points) on 16 vCPUs (Intel Xeon).", "r²SCAN+SOC single point with band energies (42 atoms, 9 k-points, with a search for the band edges over many further k-points): 1.8 min on 16 vCPUs (Intel Xeon).", "Together these used 99 vCPU-minutes.", "Of these, the runs added for a study of the band edges with spin–orbit coupling (methods run: r²SCAN, r²SCAN+SOC) used 68 vCPU-minutes.", "A calculation may also rest on runs that weren't added for it."]}}